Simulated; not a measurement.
{"material": "amorphous SiO₂/largely crystalline HfO₂ with an oxide layer of 50% Mo and 50% P", "family": "dipole layers between amorphous silica and largely crystalline hafnia", "design": {"dopant": "Mo", "codopant": "P", "share": 50}, "added_cations_1e14_per_cm2": {"Mo": 3.63, "P": 3.63}, "method": "Learned potentials made this structure. NEP89 quenched the two films, and PET-MAD relaxed them, and then, with every mass set to 25 u, melted the middle of the stack at 5000 K, held it at 3200 K for 4.5 ps, cooled it to 1400 K in 9 ps and then to 100 K, and relaxed it. r²SCAN at 500 eV (PAW, Γ point, dipole correction) then relaxed it for up to 12 steps, towards 0.12 eV/Å. Atoms tagged 0 stayed where the potentials put them, and those tagged 2 moved as one body. The undoped stacks' and crystalline oxides' values were calculated beforehand in the DFT code, with the same PAW files. A threshold shift is the vacuum step of a blank, which is the same stack with a layer of HfO₂, less this stack's. In trials with P alone, no chain of bonds joined the silica to the hafnia in 3 of 16 cells. The shift of such a cell is that of two separate faces with the oxide between them, and not of a bonded gate stack.", "check_against_measurements": "This method missed its check: for six elements, differences between mean shifts were 0.32 V off, where 0.25 was allowed and predicting no change gives 0.44. That supports a large change's direction, and not its size. The other quantities are unchecked. No measured shift was compared for Mo. No measured shift was compared for P.", "limits": "There is no silicon channel, gate metal or fixed charge, and the layer was put at the interface by hand. The potentials have no explicit long-range electrostatics. PET-MAD's energies favour large dipoles more than r²SCAN's do, so it probably exaggerates differences between layers. The slab's free faces can set its gap. The melt's height is fixed by an assumed volume for each oxide, which the added thickness mostly repeats.", "note": "This is one small glass. Its step scatters from glass to glass by 0.6 to 1.2 V, depending on the layer, so only the mean of many is a prediction. A state's shares are as the DFT code divides it among the atoms, and another division would give other shares.", "zero_of_the_shifts": "The blank only adds HfO₂ to HfO₂, which should shift nothing, yet its vacuum step lies 0.26 ± 0.05 V from that of the stack with no layer, for an unknown cause. So the zero of these shifts is unsure by about that much, and those from the blank were mostly more negative than the measured ones.", "threshold_shift_of_all_cells_V": {"mean": -0.335, "standard_error": 0.084, "cells": 124, "mean_from_the_stack_with_no_layer": -0.061}, "r2SCAN": {"vacuum_step_hafnia_less_silica_eV": -1.499, "slab_gap_eV": 1.805, "highest_filled_state_shares": {"O": 0.95, "Si": 0.0, "Hf": 0.05, "P": 0.0, "Mo": 0.0}, "lowest_empty_state_shares": {"O": 0.36, "Si": 0.02, "Hf": 0.0, "P": 0.01, "Mo": 0.61}, "threshold_shift_V": -0.326, "largest_force_left_eV_per_angstrom": 0.111, "dopants": {"Mo": {"effective_coordination_number": 3.82, "oxygen_bond_angstrom": 1.791, "share_of_its_oxygens_on_Si": 0.17, "share_of_its_oxygens_on_Hf": 0.44}, "P": {"effective_coordination_number": 3.95, "oxygen_bond_angstrom": 1.539, "share_of_its_oxygens_on_Si": 0.0, "share_of_its_oxygens_on_Hf": 0.75}}, "Si_O_Si_bridges": 44, "oxygens_on_one_Si": 7, "O_O_bonds": 0}, "structure_from_the_learned_potentials": {"cell_angstrom": [10.5, 10.5, 31.0], "elements": "O Si O O O O O O Si Si O O O Si O O O Si O O Si O O O Si Si O Si Si Si Si O O O O O O Si Si O Si O Si O O O O O Si Si O O O Si O O O Si O O Si O Si O O Si Si O O O O O Hf O O O Hf O O O O O O O O O Hf O Hf O O O O O O O Hf O O O O O Hf O Hf O O O Hf O Hf Hf Hf O O O Hf O Hf Hf O O O Hf Hf O Hf O Hf O O Hf O O O Hf O Hf Hf Hf O Hf O O O O O O O P O Mo O O O O Mo O O Mo O O P O O O O O P P O O O Mo", "tags": "110000110001111101010001101100011000100010010101110001001001010101101000212111222211222212122122111221111212222212121111211221222122111112122111111111111111111111111111111111", "positions_angstrom": [[1.202, 5.093, 11.292], [0.801, 1.115, 9.53], [7.84, 9.416, 5.915], [8.157, 5.403, 7.705], [1.144, 0.239, 6.162], [3.814, 4.537, 5.902], [6.718, 8.678, 10.648], [7.016, 0.8, 9.818], [5.002, 1.686, 6.438], [2.759, 5.348, 6.865], [5.724, 2.92, 5.692], [4.488, 1.6, 12.56], [4.74, 10.308, 10.505], [4.475, 0.034, 12.115], [7.338, 5.995, 11.809], [8.397, 8.897, 12.832], [7.448, 3.324, 9.213], [8.853, 5.504, 11.579], [1.737, 1.59, 8.284], [3.037, 9.86, 12.462], [8.158, 5.497, 6.077], [0.932, 2.723, 5.964], [3.029, 6.828, 6.284], [9.182, 5.077, 10.074], [1.181, 6.502, 12.082], [9.995, 9.21, 8.968], [9.686, 8.67, 10.422], [1.487, 3.491, 11.415], [6.322, 9.556, 6.481], [4.019, 7.942, 6.899], [8.679, 4.283, 8.755], [5.304, 5.55, 10.211], [9.923, 6.784, 11.962], [1.177, 5.092, 6.764], [6.14, 9.698, 8.099], [0.122, 8.522, 5.919], [10.484, 1.832, 14.924], [4.744, 5.787, 8.761], [5.435, 4.437, 6.146], [9.903, 0.354, 9.017], [5.692, 5.613, 11.771], [5.652, 0.36, 5.821], [0.051, 3.935, 6.542], [5.355, 4.18, 12.45], [9.838, 3.474, 7.936], [5.266, 2.725, 10.328], [8.956, 8.503, 7.955], [1.509, 10.476, 10.488], [1.773, 9.356, 11.645], [6.329, 2.164, 9.288], [4.578, 7.365, 8.336], [5.369, 8.294, 6.067], [9.338, 4.465, 5.588], [9.652, 8.54, 12.016], [8.583, 6.984, 5.677], [2.973, 9.179, 6.809], [0.683, 2.519, 10.387], [1.333, 9.26, 6.766], [5.412, 1.902, 7.983], [3.058, 3.387, 11.356], [9.041, 8.372, 6.333], [8.275, 2.541, 14.629], [1.845, 1.586, 6.664], [7.814, 5.311, 15.884], [5.596, 4.886, 7.708], [4.561, 2.958, 11.721], [6.173, 9.881, 9.749], [3.397, 1.702, 6.255], [0.462, 9.258, 12.627], [3.217, 5.222, 8.448], [0.969, 8.95, 8.322], [6.674, 5.241, 5.447], [6.509, 7.764, 25.126], [2.637, 2.545, 17.765], [10.465, 6.025, 25.5], [4.472, 3.592, 19.54], [0.574, 4.336, 21.54], [9.3, 2.783, 21.88], [2.407, 9.521, 25.547], [5.212, 9.513, 25.496], [2.726, 4.266, 23.723], [0.006, 4.277, 23.536], [1.043, 7.336, 19.333], [6.677, 5.757, 21.795], [2.408, 6.016, 25.541], [7.981, 0.767, 23.735], [6.507, 0.764, 25.123], [7.653, 9.518, 25.553], [5.364, 4.248, 21.431], [0.012, 0.768, 23.539], [8.297, 7.65, 16.576], [10.457, 2.529, 25.49], [2.731, 0.766, 23.732], [0.897, 1.387, 19.466], [5.262, 7.758, 23.538], [7.984, 7.771, 23.742], [6.516, 8.236, 12.701], [6.339, 0.209, 19.498], [4.352, 2.526, 21.972], [5.255, 4.263, 23.53], [2.401, 2.52, 25.542], [5.665, 4.162, 17.197], [5.086, 0.661, 21.341], [9.464, 5.847, 21.722], [2.696, 6.32, 19.859], [0.014, 7.782, 23.547], [3.947, 5.663, 18.316], [7.978, 4.272, 23.73], [3.846, 6.015, 24.013], [7.648, 2.518, 25.541], [9.096, 6.021, 24.026], [1.258, 4.27, 25.119], [5.238, 7.848, 21.41], [5.261, 0.76, 23.535], [4.104, 5.843, 21.661], [5.21, 6.009, 25.492], [7.974, 6.128, 20.334], [9.239, 7.856, 20.023], [0.328, 7.874, 21.339], [7.904, 9.494, 20.387], [5.206, 2.516, 25.489], [6.844, 2.518, 21.163], [1.504, 6.167, 21.623], [1.264, 7.771, 25.13], [1.258, 0.77, 25.124], [6.489, 9.629, 21.765], [3.847, 9.517, 24.018], [7.653, 6.014, 25.55], [9.091, 2.521, 24.016], [8.442, 9.596, 18.36], [10.463, 9.529, 25.51], [3.842, 2.517, 24.012], [3.597, 1.105, 19.944], [7.192, 2.22, 17.913], [4.052, 9.562, 21.941], [9.797, 7.591, 17.951], [8.753, 5.84, 18.447], [6.504, 4.265, 25.118], [0.327, 0.748, 21.386], [9.1, 9.521, 24.03], [2.732, 7.769, 23.735], [7.785, 4.244, 17.574], [7.038, 7.217, 14.443], [1.356, 2.471, 21.741], [5.539, 9.836, 13.078], [5.045, 6.872, 12.456], [0.357, 8.561, 16.343], [1.31, 9.576, 21.261], [0.935, 3.025, 12.892], [8.305, 2.522, 20.7], [8.602, 3.69, 19.752], [2.416, 2.362, 19.41], [2.653, 7.22, 15.829], [6.313, 5.046, 19.328], [9.254, 1.424, 12.22], [1.842, 4.233, 19.892], [7.185, 0.431, 17.805], [8.716, 0.723, 16.396], [6.056, 10.412, 16.692], [9.662, 2.623, 13.292], [1.858, 7.733, 11.238], [6.786, 7.76, 20.084], [9.216, 2.014, 15.824], [9.367, 3.151, 16.819], [8.792, 1.109, 20.282], [3.884, 7.825, 20.017], [1.451, 6.503, 13.633], [9.52, 6.694, 14.62], [8.168, 6.736, 15.345], [5.019, 4.611, 18.484], [9.347, 9.574, 21.88], [0.418, 6.081, 16.88], [9.115, 4.257, 12.575], [1.002, 7.094, 15.532]]}, "structure_after_r2SCAN": {"cell_angstrom": [10.5, 10.5, 31.0], "elements": "O Si O O O O O O Si Si O O O Si O O O Si O O Si O O O Si Si O Si Si Si Si O O O O O O Si Si O Si O Si O O O O O Si Si O O O Si O O O Si O O Si O Si O O Si Si O O O O O Hf O O O Hf O O O O O O O O O Hf O Hf O O O O O O O Hf O O O O O Hf O Hf O O O Hf O Hf Hf Hf O O O Hf O Hf Hf O O O Hf Hf O Hf O Hf O O Hf O O O Hf O Hf Hf Hf O Hf O O O O O O O P O Mo O O O O Mo O O Mo O O P O O O O O P P O O O Mo", "tags": "110000110001111101010001101100011000100010010101110001001001010101101000212111222211222212122122111221111212222212121111211221222122111112122111111111111111111111111111111111", "positions_angstrom": [[1.154, 5.073, 11.352], [0.8, 1.112, 9.532], [7.84, 9.416, 5.915], [8.157, 5.403, 7.705], [1.144, 0.239, 6.162], [3.814, 4.537, 5.902], [6.698, 8.675, 10.638], [6.998, 0.802, 9.833], [5.002, 1.686, 6.438], [2.759, 5.348, 6.865], [5.724, 2.92, 5.692], [4.44, 1.594, 12.534], [4.716, 10.3, 10.492], [4.445, 0.029, 12.102], [7.316, 5.984, 11.804], [8.372, 8.881, 12.828], [7.448, 3.324, 9.213], [8.833, 5.495, 11.586], [1.737, 1.59, 8.284], [3.018, 9.839, 12.458], [8.158, 5.497, 6.077], [0.932, 2.723, 5.964], [3.029, 6.828, 6.284], [9.177, 5.069, 10.081], [1.142, 6.496, 12.118], [9.995, 9.21, 8.968], [9.669, 8.661, 10.414], [1.46, 3.471, 11.448], [6.322, 9.556, 6.481], [4.019, 7.942, 6.899], [8.679, 4.283, 8.755], [5.305, 5.535, 10.204], [9.894, 6.78, 11.963], [1.177, 5.092, 6.764], [6.14, 9.698, 8.099], [0.122, 8.522, 5.919], [10.543, 1.971, 15.033], [4.744, 5.787, 8.761], [5.435, 4.437, 6.146], [9.903, 0.354, 9.017], [5.668, 5.607, 11.768], [5.652, 0.36, 5.821], [0.051, 3.935, 6.542], [5.32, 4.179, 12.449], [9.838, 3.474, 7.936], [5.26, 2.731, 10.327], [8.956, 8.503, 7.955], [1.505, 10.467, 10.484], [1.75, 9.342, 11.644], [6.323, 2.168, 9.29], [4.578, 7.365, 8.336], [5.369, 8.294, 6.067], [9.338, 4.465, 5.588], [9.627, 8.541, 12.007], [8.583, 6.984, 5.677], [2.973, 9.179, 6.809], [0.666, 2.506, 10.403], [1.333, 9.26, 6.766], [5.412, 1.902, 7.983], [3.032, 3.394, 11.334], [9.041, 8.372, 6.333], [8.305, 2.491, 14.708], [1.845, 1.586, 6.664], [7.667, 5.27, 15.861], [5.596, 4.886, 7.708], [4.531, 2.959, 11.709], [6.155, 9.885, 9.745], [3.397, 1.702, 6.255], [0.431, 9.271, 12.612], [3.217, 5.222, 8.448], [0.969, 8.95, 8.322], [6.674, 5.241, 5.447], [6.343, 7.753, 25.116], [2.489, 2.508, 17.713], [10.299, 6.014, 25.489], [4.3, 3.54, 19.514], [0.458, 4.322, 21.559], [9.119, 2.76, 21.855], [2.241, 9.511, 25.536], [5.046, 9.502, 25.486], [2.56, 4.255, 23.712], [-0.16, 4.266, 23.526], [0.868, 7.326, 19.334], [6.585, 5.633, 21.825], [2.242, 6.005, 25.53], [7.816, 0.756, 23.725], [6.342, 0.754, 25.112], [7.488, 9.507, 25.542], [5.199, 4.239, 21.418], [-0.153, 0.758, 23.529], [8.2, 7.612, 16.524], [10.292, 2.518, 25.48], [2.566, 0.756, 23.721], [0.75, 1.409, 19.473], [5.097, 7.748, 23.527], [7.818, 7.76, 23.731], [6.486, 8.238, 12.678], [6.226, 0.171, 19.386], [4.177, 2.517, 21.954], [5.089, 4.252, 23.52], [2.236, 2.51, 25.531], [5.508, 4.148, 17.206], [4.923, 0.678, 21.303], [9.341, 5.821, 21.716], [2.528, 6.321, 19.837], [-0.152, 7.772, 23.536], [3.758, 5.616, 18.317], [7.812, 4.262, 23.719], [3.68, 6.005, 24.003], [7.483, 2.507, 25.531], [8.93, 6.01, 24.015], [1.092, 4.259, 25.109], [5.028, 7.883, 21.392], [5.095, 0.749, 23.524], [3.967, 5.857, 21.63], [5.045, 5.998, 25.481], [7.817, 6.088, 20.352], [9.065, 7.809, 20.045], [0.162, 7.856, 21.34], [7.747, 9.448, 20.363], [5.041, 2.506, 25.478], [6.662, 2.46, 21.141], [1.375, 6.164, 21.618], [1.098, 7.76, 25.119], [1.093, 0.759, 25.114], [6.317, 9.662, 21.712], [3.682, 9.506, 24.008], [7.488, 6.003, 25.54], [8.926, 2.511, 24.006], [8.39, 9.53, 18.35], [10.298, 9.518, 25.5], [3.676, 2.506, 24.001], [3.455, 1.083, 19.891], [7.089, 2.193, 17.783], [3.884, 9.577, 21.92], [9.64, 7.577, 17.956], [8.536, 5.844, 18.443], [6.338, 4.255, 25.108], [0.162, 0.746, 21.38], [8.934, 9.511, 24.02], [2.566, 7.758, 23.724], [7.633, 4.23, 17.559], [6.969, 7.173, 14.393], [1.184, 2.454, 21.787], [5.523, 9.844, 13.06], [5.006, 6.878, 12.419], [0.3, 8.469, 16.372], [1.133, 9.572, 21.264], [0.931, 3.003, 12.933], [8.126, 2.495, 20.678], [8.379, 3.677, 19.738], [2.282, 2.352, 19.362], [2.536, 6.949, 15.968], [6.093, 5.045, 19.36], [9.24, 1.409, 12.3], [1.693, 4.196, 19.882], [7.166, 0.397, 17.756], [8.854, 0.751, 16.522], [6.151, 10.343, 16.558], [9.649, 2.637, 13.341], [1.825, 7.714, 11.258], [6.616, 7.719, 20.137], [9.269, 2.064, 15.924], [9.317, 3.228, 16.896], [8.622, 1.1, 20.225], [3.701, 7.834, 19.98], [1.388, 6.518, 13.671], [9.429, 6.578, 14.605], [8.075, 6.676, 15.313], [4.846, 4.585, 18.485], [9.171, 9.565, 21.866], [0.194, 5.993, 16.916], [9.08, 4.237, 12.578], [0.897, 6.969, 15.595]]}, "run_times": ["melt and quench of 2 cells with the learned potential PET-MAD, 64 runs (174 atoms): 2,265 to 5,448 s each on 4 vCPUs (AMD EPYC, Intel Xeon).", "r²SCAN relaxation, 127 runs (174 atoms): 117 to 1,138 s each on 16 vCPUs (AMD EPYC, Intel Xeon).", "HSE06 single point, 4 runs (174 atoms): 547 to 857 s each on 16 vCPUs (AMD EPYC)."]}